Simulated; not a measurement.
{"property": "capture of carriers at a defect's level", "host": "4H-SiC", "formula": "SiC", "space_group": "P6_3mc", "defect": "F on a site of C next to a vacancy of C", "symbol": "F_C–v_C", "level": "(+1/0)", "lies_on": "the quasi-cubic site of C and the quasi-cubic site of C", "method": "Every value is calculated by DFT, and not measured, in our plane-wave PAW DFT code. Each is under its method's name: the screened hybrid HSE06; DD-r²SCAN, which is r²SCAN with a share of 1/ε∞ = 0.151 of unscreened exact exchange; the middle-range hybrid HISS; or plain r²SCAN, whose gap is too narrow. The cell has 160 sites, on r²SCAN's lattice, with a shifted 2×2×2 k-mesh and smooth cutoffs centred on 510 eV (HSE06 and HISS) and 570 eV (DD-r²SCAN and r²SCAN). Each charge's start came from a search of many sites, shapes and spins in r²SCAN and HSE06, on an earlier build. HSE06 relaxed those starts. To find two states that a downhill path joins, one charge's structure is then given the other charge and relaxed. Each method relaxed both states at those spins, and followed each along the line through the minima, with closed shells kept unpolarised. Lower electronic states were searched for at both minima's structures, and not at the other points. The points take a looser SCF tolerance than the default, which moved a test's energy by under 0.2 meV. Where the carrier leaves its orbital on the defect, the difference of the two curves is extended as a straight line. Levels have Kumagai and Oba's correction (Phys. Rev. B 89, 195205), and count from that method's own band edges. The ions beyond the cell are added, as a second vibration that a point charge displaces, to the relaxation energies, Huang–Rhys factors, light, barriers and cross-sections. Cross-sections follow Alkauskas, Yan and Van de Walle (Phys. Rev. B 90, 075202), on each method's anharmonic curves. All take HSE06's electron–phonon coupling with the bands within 26 meV of the edge, uncorrected for the cell's charge, and a point charge's Sommerfeld factor at HSE06's harmonic mean mass. That analysis is by our own code. There is no spin–orbit coupling, dispersion term, vibrational entropy or narrowing of the gap by vibrations.", "lab_check": {"result": "This kind missed most of the marks that were set before it was compared with measurements. Only its levels passed. The figures are HSE06's, mostly for Si, Ge and GaN, and no gate oxide or silicon nitride was checked.", "levels": "Passed in HSE06 and DD-r²SCAN, and missed in the other two. 55 of 57 were found, and missed by 0.13 eV on average (10% of the gap), and by up to 0.67. DD-r²SCAN's missed by 0.13, HISS's by 0.18 and r²SCAN's by 0.28. Differences within a host missed by 0.14 eV, which is 90% of their mean size, though those over 0.2 eV had the right sign in 93% of pairs. The only three in oxides (Ga₂O₃ and ZnO) were all about 0.4 eV too shallow (34 to 71% of their depth). HSE06's gaps of GaN and AlN are 8% too narrow, and the other hybrids' 5 to 16% too wide. Oxides' gaps may be further off.", "relaxation_energies": "Missed. 20 were too large by 0.17 eV on average (53% of the measured mean), as an offset and not a factor, and the other hybrids' were larger still. In GaN about 0.07 eV of that comes from how the measured ones are defined. Changes within a host were good to 28%, and those over 0.1 eV had the right sign in 96% of pairs. Ten phonon energies were 37% too low, largely as they leave out the ions beyond the cell.", "light": "Missed. All 16 energies were too low, by 0.45 eV on average (17%; DD-r²SCAN's missed by 12% and HISS's by 11%) and by up to 1.3 in ZnO, though changes over 0.2 eV within a host all had the right sign. Ten widths in GaN were within 11% on average, but their order was unreliable.", "cross_sections": "Missed badly. 30 of 44 got a value. The 16 that release under three times their relaxation energy were off by a median factor of 10, and by up to 10⁵. The other 14 were off by a median factor of about 6,000, and by up to 10¹⁰ or more, nearly all too low, as were all 7 at attractive centres.", "barriers": "Missed. The cross-sections' own had a value for only 11, which missed by 0.02 eV on average, or as much as their size. Of the 16 classical barriers on the curves, 8 were under 0.1 eV, and the rest were 0.12 to 2.3 eV. So a high barrier or a small cross-section here doesn't show that the real capture is slow."}, "known_error": "A random sample, of 69 levels of 25 defects, was repeated in HSE06 in a cell about twice as large, at one k-point. In gaps over 2 eV the levels moved by 0.3% of the gap on average, the relaxation energies by 1.5% of their mean and the barriers by 5% of theirs. In narrower gaps those were 1.3%, 7% and 27%, the last mostly in a few cases. Cross-sections typically moved under twofold, but at worst by over 10⁵ (in Ge). By the later, fuller set of those repeats, about one in nine distances between the minima, and one in seven Huang–Rhys factors, moved by 10% or more. Searching 26 crossings in all coordinates changed their barriers by about 20% of their mean, and lowered 5 by over 0.1 eV. In a small cell, VASP's HSE06 repeated 172 sums of the two relaxation energies to 0.3% of their mean in the wider gaps, and to 0.5% in the narrower. In one more it ended in another electronic state, and was 55% higher. A barrier that rests on an extended curve is rough. Searching 61 defects again, with three times the random moves, found a lower state at 7 of their 183 stable charges (4%).", "definitions": "Q is the mass-weighted distance along the straight line from the higher charge's minimum (x = 0) to the lower's (x = 1). A charge's relaxation energy is its energy at the other's structure above its own minimum. Its phonon energy is from the cell's curvature along Q about that minimum, and its Huang–Rhys factor counts the phonons in its relaxation. A barrier on the curves is the least classical energy at which the two states meet, with the carrier at its band's edge. Tunnelling or a crossing off the line can make a real activation energy far lower, and a repulsive centre's field adds to it. Marcus's is (released − λ)²/4λ, for the mean relaxation energy λ, where the two are within twofold. A capture is inverted if it releases more than the final charge's relaxation energy. Light's energies are vertical ones, between the level and that band's edge. They're given where they lie in the gap and both charges keep the carrier on the defect, and don't show that it glows. A width is at half height, for a Gaussian. It takes one vibration along the line for all those in the cell, and so is narrower than they would give wherever soft and stiff ones both take part. A cross-section is for direct capture by many phonons alone, into one final structure, and is the coefficient over √(3kT/m), with the density-of-states mass. It leaves out capture through excited or hydrogen-like states, other vibrations, Auger capture and light, so a real one can be far larger. The carrier is taken to be in its band, though many oxides trap holes by themselves. A host's atom between the sites, with an empty site beside it, has sometimes just swung aside by about 1 Å, with its bonds whole. A small v is a vacancy.", "notes_with_values_in_HSE06_unless_they_name_another_method": ["Some of these results are doubtful; see the notes after them."], "band_gap_eV": {"HSE06": 3.14, "DD-r²SCAN": 3.5, "HISS": 3.68, "r²SCAN": 2.61}, "level_above_valence_band_eV": {"HSE06": 2.02, "DD-r²SCAN": 2.1, "HISS": 2.37, "r²SCAN": 1.56}, "distance_between_the_minima_u½Å": {"HSE06": 3.25, "DD-r²SCAN": 3.45, "HISS": 3.51, "r²SCAN": 3.2}, "longest_move_of_an_atom_Å": {"HSE06": 0.64, "DD-r²SCAN": 0.68, "HISS": 0.7, "r²SCAN": 0.63}, "part_of_each_relaxation_energy_from_ions_beyond_the_cell_eV": 0.09, "states": [{"charge": 1, "net_spin_μB": 0, "structure_in_HSE06": "One F lies 0.38 Å from a 4-fold site of C, with 2 Si at 1.85 to 1.94 Å. A 4-fold site of C is empty, 3.40 Å from the F. Of the host's other atoms, these have drawn together: Si–Si from 3.08 to 2.42 Å, Si–Si from 3.08 to 2.30 Å and Si–Si from 3.08 to 2.45 Å.", "relaxation_energy_eV": {"HSE06": 0.61, "DD-r²SCAN": 0.69, "HISS": 0.78, "r²SCAN": 0.57}, "phonon_energy_meV": {"HSE06": 28, "DD-r²SCAN": 30, "HISS": 30, "r²SCAN": 28}, "Huang_Rhys_factor": {"HSE06": 19.0, "DD-r²SCAN": 21.0, "HISS": 23.0, "r²SCAN": 18.0}}, {"charge": 0, "net_spin_μB": 1, "structure_in_HSE06": "One F lies 0.55 Å from a 4-fold site of C, with 2 Si at 1.79 to 1.86 Å. A 4-fold site of C is empty, 3.44 Å from the F. Of the host's other atoms, these have drawn together: Si–Si from 3.08 to 2.42 Å, Si–Si from 3.08 to 2.31 Å and Si–Si from 3.08 to 2.45 Å.", "relaxation_energy_eV": {"HSE06": 0.53, "DD-r²SCAN": 0.64, "HISS": 0.67, "r²SCAN": 0.53}, "phonon_energy_meV": {"HSE06": 37, "DD-r²SCAN": 40, "HISS": 40, "r²SCAN": 37}, "Huang_Rhys_factor": {"HSE06": 13.0, "DD-r²SCAN": 15.0, "HISS": 15.0, "r²SCAN": 13.0}}], "electron_capture": {"reaction": "F_C–v_C(+1) + e⁻ → F_C–v_C(0)", "centre": "attractive", "energy_released_eV": {"HSE06": 1.12, "DD-r²SCAN": 1.4, "HISS": 1.31, "r²SCAN": 1.05}, "barrier_on_the_curves_eV": {"HSE06": "not found, as the level stops moving", "DD-r²SCAN": "not found, as the level stops moving", "HISS": "not found, as the level stops moving", "r²SCAN": "not found, as the level stops moving"}, "Marcus's_barrier_eV": {"HSE06": 0.13, "DD-r²SCAN": 0.2, "HISS": 0.12, "r²SCAN": 0.11}, "emitted_light_eV": {"HSE06": 0.59, "DD-r²SCAN": 0.76, "HISS": 0.64, "r²SCAN": 0.52}, "its_width_at_0_K_eV": {"HSE06": 0.26, "r²SCAN": 0.25}, "absorbed_light_that_frees_the_carrier_eV": {"HSE06": 1.74, "DD-r²SCAN": 2.09, "HISS": 2.08, "r²SCAN": 1.62}, "no_cross_section": "The curves give none."}, "hole_capture": {"reaction": "F_C–v_C(0) + h⁺ → F_C–v_C(+1)", "centre": "neutral", "energy_released_eV": {"HSE06": 2.02, "DD-r²SCAN": 2.1, "HISS": 2.37, "r²SCAN": 1.56}, "barrier_on_the_curves_eV": {"HSE06": "over 2.5", "DD-r²SCAN": "over 2.5", "HISS": "over 2.5"}, "Marcus's_barrier_eV": {"HSE06": 0.91, "DD-r²SCAN": 0.77, "HISS": 0.94, "r²SCAN": 0.47}, "emitted_light_eV": {"HSE06": 1.4, "DD-r²SCAN": 1.41, "HISS": 1.6, "r²SCAN": 0.99}, "its_width_at_0_K_eV": {"HSE06": 0.32, "DD-r²SCAN": 0.32, "HISS": 0.34, "r²SCAN": 0.31}, "absorbed_light_that_frees_the_carrier_eV": {"HSE06": 2.55, "DD-r²SCAN": 2.74, "HISS": 3.05, "r²SCAN": 2.09}, "doubts_on_the_cross_section": "In HSE06 the capture releases over three times its relaxation energy, where one vibration gives far too little, and other routes usually take over.", "direct_multiphonon_cross_section_at_300_K_cm²": {"HSE06": 6.6e-24, "DD-r²SCAN": 6.6e-24, "HISS": "under 1e-24", "r²SCAN": 1.8e-20}, "in_HSE06": {"coupling_eV_per_u½Å": 0.012, "coupling_taken_at": "F_C–v_C(+1)", "Sommerfeld_factor_at_300_K": 1.0, "coefficient_at_300_K_cm³_per_s": 6e-17, "cross_section_cm²": {"150 K": 4.8e-24, "450 K": 1.3e-23}, "its_activation_energy_near_300_K_eV": 0.03}}, "agreement_between_methods": {"the_level_lies": {"in the gap's upper half": "HSE06, DD-r²SCAN, HISS and r²SCAN"}, "the_electron's_capture_is": {"inverted": "HSE06, DD-r²SCAN, HISS and r²SCAN"}, "the_hole's_capture_is": {"inverted": "HSE06, DD-r²SCAN, HISS and r²SCAN"}, "range_of_λ_among_the_hybrids_as_percent_of_its_mean": 23}, "atoms_in_HSE06": {"orbital_that_takes_the_carrier": "By Löwdin's projections at x = 0.5 and one k-point, which can make like atoms differ, it has 35% on Si5 (mostly p), 9% on Si7 (mostly p) and 5% on Si2 (mostly p), and 10% on the half of the atoms that is furthest from the defect.", "bonds_and_near_distances_that_change_most_Å_from_+1_to_0": ["Si7–F1 2.520 → 1.858", "Si5–F1 1.938 → 2.575", "Si2–F1 1.853 → 1.791", "Si9–C3 1.905 → 1.854", "C2–Si8 1.936 → 1.890", "Si5–C1 1.824 → 1.861"], "shortest_distances_between_a_vacancy's_neighbours_Å": ["Si–Si 2.30 → 2.31 (3.08 in the perfect crystal)", "Si–Si 2.42 → 2.42 (3.08 in the perfect crystal)", "Si–Si 2.45 → 2.45 (3.08 in the perfect crystal)", "Si–Si 3.17 → 3.17 (3.08 in the perfect crystal)", "Si–Si 3.17 → 3.18 (3.08 in the perfect crystal)", "Si–Si 3.20 → 3.19 (3.08 in the perfect crystal)"], "columns": "atom | place at x = 0, in Å from the defect's middle | move to x = 1, in Å | moments at x = 0 and 1, in μB", "nearest_atoms": ["F1 | 0.92 1.43 0.06 | -0.39 0.25 -0.44 | 0.00 0.07", "Si1 | -1.11 -0.50 0.36 | 0.04 0.00 0.01 | 0.00 0.02", "Si2 | 0.65 3.17 0.64 | -0.04 0.03 -0.06 | 0.00 0.03", "Si3 | -0.98 -1.28 -1.93 | 0.01 0.01 0.01 | 0.00 0.02", "Si4 | 0.62 -2.21 0.68 | 0.02 -0.02 -0.01 | 0.00 0.03", "Si5 | 2.36 0.27 0.65 | 0.01 -0.07 0.01 | 0.00 0.37", "Si6 | -2.56 -2.27 0.65 | 0.02 0.01 0.00 | 0.00 0.01", "Si7 | 0.62 1.24 -2.43 | -0.01 0.04 0.25 | 0.00 0.03", "C1 | 3.72 1.25 -0.07 | 0.01 -0.01 0.00 | 0.00 0.04", "C2 | -0.90 3.85 -0.08 | -0.03 0.06 0.00 | 0.00 0.00", "C3 | 2.19 -1.40 -0.07 | 0.04 -0.08 0.01 | 0.00 0.04", "Si8 | -0.92 5.67 0.57 | -0.01 0.01 0.00 | 0.00 0.01", "Si9 | 3.73 -2.33 0.57 | 0.01 -0.02 0.00 | 0.00 0.03"]}, "curves_in_HSE06": {"columns": "x | Q in u½Å | the cell's energy in eV above its own minimum, of F_C–v_C(+1) | of F_C–v_C(0). Brackets mark a point that the curve leaves out, as one charge's electrons are changing their state there or before it, and a dash one that wasn't obtained.", "points": ["-0.90 | -2.91 | 2.691 | 3.217", "-0.75 | -2.42 | 1.478 | 2.034", "-0.56 | -1.82 | 0.639 | 1.199", "-0.44 | -1.42 | 0.324 | 0.872", "0.00 | 0.00 | 0.000 | 0.442", "0.17 | 0.54 | 0.022 | 0.384", "0.33 | 1.08 | 0.076 | 0.319", "0.50 | 1.62 | 0.149 | 0.231", "0.67 | 2.16 | 0.241 | 0.129", "0.83 | 2.70 | 0.360 | 0.039", "1.00 | 3.25 | 0.526 | 0.000", "1.33 | 4.32 | 1.131 | 0.257", "1.49 | 4.82 | 1.637 | 0.638", "1.67 | 5.43 | 2.557 | 1.440", "1.85 | 6.01 | 3.828 | 2.629"]}, "host_crystal": {"primitive_cell_Å": ["3.0779 0.0000 0.0000", "-1.5390 2.6655 0.0000", "0.0000 0.0000 10.0772"], "supercell_matrix": [[0, 4, 0], [2, -1, -1], [-5, -2, 0]], "nearest_image_Å": 12.3, "means_over_directions_in_r²SCAN": {"optical_permittivity": 6.64, "static_permittivity": 10.0, "mean_longitudinal_optical_phonon_meV": 121}, "masses_of_one_band_and_valley_in_HSE06": {"electron": {"density_of_states": 0.35, "harmonic_mean": 0.34}, "hole": {"density_of_states": 1.6, "harmonic_mean": 0.68}}}, "notes_on_the_results": {"notes_with_values_in_HSE06_unless_they_name_another_method": ["This F_C–v_C(+1) lies 0.12 eV above the lowest that was found at that charge, which lies on the hexagonal site of C and the quasi-cubic site of C. The level between the two charges' lowest states, which needs a change of site, is at 2.13 eV from the valence band's edge.", "In HSE06, DD-r²SCAN, HISS and r²SCAN the level stops moving along the line before it reaches the conduction band. An excited state, which an extended curve may follow, or other motions could still take it there, so this doesn't show that electrons are captured slowly.", "In HSE06, DD-r²SCAN, HISS and r²SCAN the carrier moves to other atoms on the way to the conduction band, and the curves follow it. Its first orbital might still reach the band.", "In HSE06, DD-r²SCAN and HISS the bound on the hole's barrier holds only on this straight line. Two parabolas with the mean relaxation energy would cross at under half that height, so a bent path may be far lower.", "In HSE06, DD-r²SCAN, HISS and r²SCAN an atom moves by over 0.6 Å, so one straight vibration describes the change only roughly."]}, "run_times": ["HSE06 relaxation and search for lower electronic states in our DFT code, 4 runs (159 atoms): 24 to 44 s each on one H100.", "HSE06 in our DFT code: both charges' relaxations, the points of both curves, and the searches for lower electronic states (159 atoms): 224 s on one H100.", "HSE06 relaxation of the perfect supercell, and band edges in the primitive cell, in our DFT code (160 atoms): 17 s on one H200.", "HSE06 electron–phonon couplings with the band edges in our DFT code (159 atoms): 157 s on one H100.", "DD-r²SCAN in our DFT code: both charges' relaxations, the points of both curves, and the searches for lower electronic states (159 atoms): 344 s on one H100.", "DD-r²SCAN relaxation of the perfect supercell, and band edges in the primitive cell, in our DFT code (160 atoms): 17 s on one H200.", "HISS in our DFT code: both charges' relaxations, the points of both curves, and the searches for lower electronic states (159 atoms): 272 s on one H100.", "HISS relaxation of the perfect supercell, and band edges in the primitive cell, in our DFT code (160 atoms): 24 s on one H200.", "r²SCAN in our DFT code: both charges' relaxations, the points of both curves, and the searches for lower electronic states (159 atoms): 1,753 s on 32 vCPUs (AMD EPYC 9755).", "r²SCAN relaxation of the perfect supercell, and band edges in the primitive cell, in our DFT code (160 atoms): 28 s on 32 vCPUs (AMD EPYC)."]}